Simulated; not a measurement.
{"formula": "K3Na3CrBr8", "space_group": "C2/m", "property": "band gap", "method": {"name": "HSE06, without phonons or spin–orbit coupling", "program": "dft", "known_error": "In our tests on 44 magnetic insulators of 3d metals, HSE06 missed the measured gap, mostly an edge of absorption, by 0.7 eV on average, and was usually too wide."}, "notes": ["The least direct gap is taken within one spin.", "HSE06's band edges were sought on its k-mesh, at points where the ground state's bands lie at or near their edges, and where its own levels pointed to a narrower gap. So a place that symmetry doesn't fix is usually taken from those bands, and is only rough.", "Excitations within a partly filled d shell can absorb light far below this gap.", "Coordinates of k are in the reciprocal axes of the conventional cell.", "The remaining notes are on the crystal's structure and ground state.", "r²SCAN+U+rVV10 can choose the wrong magnetic order, or give one to a crystal that really has none.", "With a U, an order of the d orbitals can distort a crystal far more than it really does."], "caution": "The crystal's structure or ground state is in some doubt; see the notes after the results.", "values": {"band_gap_eV": 2.92, "gap_type": "indirect", "valence_top_at": "Γ", "conduction_bottom_at": "near k = (0.01, 0.51, −0.49)", "least_direct_gap_eV": 2.99, "least_direct_gap_at": "near k = (0, 0.47, 0.48)", "sizes_of_the_largest_moments_within_atomic_spheres_μB": {"Cr": 3.61}}, "structure": {"cell": {"a": 14.835, "b": 8.435, "c": 8.913, "beta": 123.75}, "sites": [["K", "2a", 0, 0, 0], ["K", "4e", 0.25, 0.25, 0], ["Na", "2d", 0, 0.5, 0.5], ["Na", "4f", 0.25, 0.25, 0.5], ["Cr", "2c", 0, 0, 0.5], ["Br", "4i", 0.2454, 0, 0.7253], ["Br", "4i", 0.2599, 0, 0.2785], ["Br", "8j", 0.0077, 0.2202, 0.3034]], "relaxed_in": "r²SCAN+U+rVV10 (U = 1 eV on Cr)", "starting_structure": "a calculated one from the Alexandria database"}, "ground_state": {"method": "r²SCAN+U+rVV10", "program": "dft", "energy_above_hull_meV_per_atom": 29, "band_gap_eV": 1.37, "magnetic_order": "ferromagnetic", "kind_of_order_is_decided_in_this_method": false}, "notes_on_the_results": {"notes": ["Both edges belong to the majority spin.", "The remaining notes are on the crystal's structure and ground state.", "The crystal's relaxation began in space group R-3m with 15 atoms in the primitive cell, and didn't keep that symmetry.", "The magnetic order is undecided, since the lowest states are too close to rank with confidence. The spins lie 8.4 Å or more apart and hardly couple, so they would be paramagnetic at all but the lowest temperatures.", "The gap depends on the order: in r²SCAN+U+rVV10 and on the same k-points, another state, with opposed spins and no net moment, has a gap that is 0.05 eV wider."]}, "run_times": {"this_property": ["HSE06 single point with band energies (15 atoms, 16 k-points, bands at 5 k-points, spin-polarised): 86 s on 16 vCPUs (Intel Xeon)."]}}